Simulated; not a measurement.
{"formula": "SbPO4", "space_group": "Pnma", "property": "band gap", "method": {"name": "HSE06, without phonons or spin–orbit coupling, but for the values that name the coupling", "program": "dft", "known_error": "In our tests on crystals other than halides to which it gave 4 to 6 eV, HSE06 missed 14 measured band gaps by 0.4 eV on average, nearly always too narrow, and 28 edges of absorption by as much, either way."}, "notes": ["HSE06's band edges were sought on its k-mesh, at points where the ground state's bands lie at or near their edges, and where its own levels pointed to a narrower gap. So a place that symmetry doesn't fix is usually taken from those bands, and is only rough.", "The change that spin–orbit coupling makes to the gap is from HSE06 made self-consistent with it.", "Coordinates of k are in the reciprocal axes of the conventional cell."], "caution": "The crystal's structure or ground state is in some doubt; see the notes after the results.", "values": {"band_gap_eV": 5.11, "gap_type": "indirect", "valence_top_at": "zone-boundary point k = (0, 0.5, 0.5)", "conduction_bottom_at": "near k = (0, 0.42, 0)", "least_direct_gap_eV": 5.47, "least_direct_gap_at": "near k = (0.06, 0.39, 0)", "band_gap_with_spin_orbit_eV": 5.06, "least_direct_gap_with_spin_orbit_eV": 5.36}, "structure": {"cell": {"a": 9.397, "b": 6.722, "c": 5.084}, "sites": [["Sb", "4c", 0.157, 0.25, 0.3353], ["P", "4c", 0.3884, 0.25, 0.8015], ["O", "4c", 0.0529, 0.25, 0.6938], ["O", "4c", 0.3493, 0.25, 0.5046], ["O", "8d", 0.1711, 0.5673, 0.4435]], "relaxed_in": "r²SCAN+rVV10", "starting_structure": "a calculated one from the Materials Project"}, "ground_state": {"method": "r²SCAN+rVV10", "program": "dft", "energy_above_hull_meV_per_atom": 6, "band_gap_eV": 4.28, "band_gap_with_spin_orbit_eV": 4.23, "magnetic_order": "none"}, "notes_on_the_results": {"notes": ["The remaining notes are on the crystal's structure and ground state.", "The crystal's relaxation moved far from the starting structure.", "The crystal's strongest bonds, judged by their lengths, formed layers before its relaxation, and now form a three-dimensional network.", "The crystal lies 6 meV per atom above another structure of this formula, one from the Materials Project in space group P2_1/m, whose strongest bonds, judged by their lengths, form layers."]}, "run_times": {"this_property": ["HSE06 single point with band energies, 2 runs (24 atoms): 20 s (18 k-points, bands at 3 k-points) and 35 s (16 k-points, bands at 6 k-points) on 16 vCPUs (Intel Xeon).", "HSE06+SOC single point with band energies (24 atoms, 18 k-points, bands at 3 k-points): 2.2 min on 32 vCPUs (Intel Xeon).", "Together these used 84 vCPU-minutes."]}}